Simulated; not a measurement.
{"reaction": "Rh(acac)(cod) + H2 → RhH(cod) + Hacac", "what": "Exchange of acac in (acetylacetonato)(1,5-cyclooctadiene)rhodium with H2, in the gas", "ligands": {"acac": "acetylacetonato", "cod": "1,5-cyclooctadiene"}, "about": "Each species is calculated as one uncharged molecule in vacuum, in its lowest form found, whatever its form in a real solid, liquid or vapour. Molecules are chosen to fill series, and some have never been made.", "series": ["Exchange of acac in M(acac)(cod) with H2, in the gas", "Exchange of X in Rh(cod)X with H2, in the gas"], "method": {"program": "The DFT code, in Gaussian basis sets, with all electrons and scalar relativity (X2C).", "structures": "Shapes, conformers and spins were searched with the learned potential OrbMol-v2. The lowest few of each spin were then relaxed in PBE0-D3(BJ), which also gave the harmonic vibrations. That used x2c-TZVPPall on C and H, and the energies' basis on other atoms.", "energies": "Single points on those structures, each with a search for lower electronic states, in x2c-TZVPPall (quadruple zeta from K on) with added diffuse functions, and with no counterpoise correction. Open shells are unrestricted, and so is a singlet where that lowers it. Each species has the spin that is lowest in ωB97M-V, which is the main method. ωB97M(2) is a double hybrid. Its second-order term can fail badly for a partly filled d shell, above all in the first row.", "CCSD(T)": "On restricted Hartree–Fock orbitals, in x2c-TZVPPall, plus MP2's change on going to x2c-QZVPPall with added diffuse functions. Hf to Hg instead have cc-pwCVTZ-PP and cc-pwCVQZ-PP, with core potentials. The valence is correlated, with any shells just under it, and the rest is frozen. It isn't extrapolated to a complete basis.", "thermal_terms": "An ideal gas at 1 bar, of rigid rotors with PBE0-D3(BJ)'s unscaled harmonic vibrations. The entropy of modes under about 100 cm⁻¹ is damped by Grimme's formula. Only one conformer counts, so entropies and free energies of floppy molecules are rough. All the methods share these terms, and the spin–orbit shift.", "charges_and_bond_orders": "Intrinsic charges and spin populations come from the DFT code's own form of intrinsic atomic orbitals, and bond orders are Wiberg–Mayer indices in similar orbitals.", "spin_orbit_coupling": "Its shift is that of self-consistent two-component PBE0, in a triple-zeta basis with spin–orbit core potentials on heavy atoms. A light degenerate radical has its first-order lowering instead, and a free F, Cl or Br atom has its hydride's shift plus that lowering (an atom's from the DFT code's built-in PBE atom)."}, "check_against_measurements": "This reaction counts as unchecked, as the check had too few cases like it. On 30 measured exchange enthalpies (nearly all the mean, per ligand, of replacing all of a centre's halides, methyls or hydrides with HF or water), ωB97M-V is off by a mean of 5 kJ/mol (11%), and passes the marks that were set beforehand.", "check_of_the_search": "Of 139 random reactions that were searched again, with 2.5 times the effort and other random starts, 0 of 263 species and 2 of 32 saddles came out over 4 kJ/mol lower. The largest fall in a barrier was 41 kJ/mol (13%). The reaction enthalpies moved by a mean of 0.1 kJ/mol (0.04%). That leaves out 1 whose repeat hadn't ended.", "products_less_reactants": {"enthalpy_at_298_K_kJ_per_mol": {"ωB97M-V": 176.0, "PBE0-D3(BJ)": 165.3, "r²SCAN-D4": 183.6, "ωB97M(2)": 193.6, "CCSD(T)": 188.0}, "agreement": "The 5 values agree on its sign. They span 28 kJ/mol, or 16% of ωB97M-V's.", "its_parts_kJ_per_mol": {"ωB97M-V electronic energy": 167.2, "spin–orbit shift": -0.1, "PBE0-D3(BJ) zero-point energy": 15.7, "heating to 298 K": -6.9}, "PBE0-D3(BJ)_entropy_at_298_K_J_per_mol_K": 91, "ωB97M-V_Gibbs_energy_at_1_bar_kJ_per_mol": {"298 K": 149, "500 K": 129, "700 K": 111}, "D3(BJ)_dispersion's_part_of_PBE0's_value_kJ_per_mol": 14.3}, "barrier": {"path": "One step, in the reactant's spin, in which one molecule of the co-reactant binds to the centre, and passes a hydrogen to the leaving ligand's donor atom. No other mechanism was searched, and one may be faster. Oxidative addition followed by reductive elimination, a common path on a centre with d electrons to spare, wasn't searched.", "search": "It's the lowest found in 24 tries with the learned potential OrbMol-v2, refined in PBE0-D3(BJ). Only the potential's own saddle, which lies close by, was followed downhill to both sides.", "check_against_measurements": "This kind of step is unchecked, as the check had no such case. A check on 9 measured activation energies (of β-hydride elimination from alkyls of B, Al and Ga, and of the decay of SiH4, Si2H6 and GeH4) missed its marks, as only 5 gave a saddle in PBE0. With ωB97M-V added for such saddles, 9 of the same cases give one, and ωB97M-V is off by a mean of 10 kJ/mol (6.3%), and most on Si2H6, whose saddle lies under its products. Its changes between like molecules are 83% off, and too few are clear for a verdict.", "notes": ["In enthalpy the saddle lies below the separate products, so parting those takes more than this barrier."], "from_the_separate_reactants_to_the_saddle_without_tunnelling": {"enthalpy_at_298_K_kJ_per_mol": {"ωB97M-V": 115.8, "PBE0-D3(BJ)": 100.5, "r²SCAN-D4": 106.9, "ωB97M(2)": 121.4, "CCSD(T)": 121.2}, "agreement": "The 5 values agree on its sign. They span 21 kJ/mol, or 18% of ωB97M-V's.", "its_parts_kJ_per_mol": {"ωB97M-V electronic energy": 112.2, "spin–orbit shift": 0.0, "PBE0-D3(BJ) zero-point energy": 9.4, "heating to 298 K": -5.8}, "PBE0-D3(BJ)_entropy_at_298_K_J_per_mol_K": -99, "ωB97M-V_Gibbs_energy_at_1_bar_kJ_per_mol": {"298 K": 145, "500 K": 168, "700 K": 192}, "D3(BJ)_dispersion's_part_of_PBE0's_value_kJ_per_mol": -4.8}, "saddle_in_PBE0-D3(BJ)": {"imaginary_wavenumber_cm⁻¹": 475, "breaking": [{"bond": "H–H", "length_Å": 0.916, "order": 0.53}, {"bond": "Rh–O", "length_Å": 2.985, "order": 0.04}], "forming": [{"bond": "O–H", "length_Å": 1.419, "order": 0.24}, {"bond": "Rh–H", "length_Å": 1.719, "order": 0.28}], "moving_hydrogen's_intrinsic_charge_e": 0.17, "centre's_intrinsic_charge_e": 0.57, "atoms_Å": "Rh 0.000 0.000 0.000; C 3.431 -3.529 -1.328; C 2.751 -2.306 -0.770; O 1.817 -1.850 -1.477; C 3.225 -1.812 0.460; C 2.682 -0.876 1.346; C 3.471 -0.569 2.592; O 1.579 -0.260 1.287; H 2.702 -4.340 -1.372; H 4.284 -3.851 -0.734; H 3.748 -3.327 -2.352; H 4.132 -2.283 0.813; H 4.420 -1.099 2.635; H 2.872 -0.826 3.469; H 3.656 0.506 2.634; C -2.418 1.371 1.257; C -2.189 1.995 -0.123; C -1.433 1.089 -1.058; C -1.670 -0.282 -1.235; C -2.791 -1.041 -0.554; C -2.328 -1.699 0.749; C -1.267 -0.905 1.459; C -1.280 0.467 1.662; H -2.526 2.165 1.998; H -3.355 0.812 1.276; H -1.598 2.906 -0.006; H -3.142 2.306 -0.570; H -0.930 1.610 -1.868; H -1.307 -0.728 -2.156; H -3.631 -0.369 -0.371; H -3.165 -1.811 -1.231; H -1.903 -2.679 0.520; H -3.181 -1.883 1.415; H -0.575 -1.486 2.062; H -0.585 0.861 2.398; H 1.015 0.319 -1.350; H 1.277 -0.555 -1.271"}}, "rates": {"method": "Transition-state theory for this one path, with no tunnelling or recrossing, for a free precursor molecule in 100 Pa of the co-reactant. It's capped where the step or its reverse would outrun the collisions of hard spheres 5 Å across. Oxidative addition followed by reductive elimination, a common path on a centre with d electrons to spare, wasn't searched. It's the forward rate alone, in the high-pressure limit, so a small molecule at a reactor's pressure can be far slower, and a surface far faster. The rates aren't checked against measurements, and an error of 10 kJ/mol changes one 8-fold at 300 °C. The methods share their entropies, whose error can be tenfold too, and isn't in the spread.", "200 °C": {"log10_of_the_rate_per_s": {"ωB97M-V": -8.2, "PBE0-D3(BJ)": -6.7, "r²SCAN-D4": -8.8, "ωB97M(2)": -9.9, "CCSD(T)": -9.2}, "spread_across_methods_in_powers_of_ten": 3.1, "in_ωB97M-V": {"set_by": "the saddle", "ΔH_kJ_per_mol": 113, "log10_of_the_prefactor_of_exp(−ΔH/RT)_per_s": 4.3}}, "300 °C": {"log10_of_the_rate_per_s": {"ωB97M-V": -6.0, "PBE0-D3(BJ)": -4.6, "r²SCAN-D4": -5.3, "ωB97M(2)": -6.5, "CCSD(T)": -6.5}, "spread_across_methods_in_powers_of_ten": 1.9, "in_ωB97M-V": {"set_by": "the saddle", "ΔH_kJ_per_mol": 112, "log10_of_the_prefactor_of_exp(−ΔH/RT)_per_s": 4.2}}, "400 °C": {"log10_of_the_rate_per_s": {"ωB97M-V": -4.5, "PBE0-D3(BJ)": -3.3, "r²SCAN-D4": -3.8, "ωB97M(2)": -4.9, "CCSD(T)": -4.9}, "spread_across_methods_in_powers_of_ten": 1.6, "in_ωB97M-V": {"set_by": "the saddle", "ΔH_kJ_per_mol": 112, "log10_of_the_prefactor_of_exp(−ΔH/RT)_per_s": 4.2}}}, "species": [{"species": "Rh(acac)(cod)", "name": "(acetylacetonato)(1,5-cyclooctadiene)rhodium", "formula": "C13H19O2Rh", "spin": "singlet", "spins_tried": ["singlet", "triplet"], "starts_relaxed": {"by the learned potential": 54, "by DFT, until clearly higher": 2}, "in_PBE0-D3(BJ)": {"bonds_to_the_centre": [{"ligand": "acac", "count": 1, "binds": "by 2 of its 2 possible donor atoms", "distances_Å": {"Rh–O": [2.04, 2.04]}, "sum_of_those_bonds'_orders": 0.68, "ligand's_intrinsic_charge_e": -0.52}, {"ligand": "cod", "count": 1, "binds": "by 4 of its 4 possible donor atoms", "distances_Å": {"Rh–C": [2.087, 2.087, 2.103, 2.103]}, "sum_of_those_bonds'_orders": 2.07, "ligand's_intrinsic_charge_e": -0.15}], "angles_degrees": {"O–Rh–O": [91], "O–Rh–cod": [134]}, "centre's_charge_e": {"intrinsic": 0.67, "Bader": 0.69}, "dipole_moment_D": 0.66, "highest_filled_level_eV": -5.79, "orbital_gap_eV": 4.77, "zero_point_energy_kJ_per_mol": 779.6, "entropy_at_298_K_J_per_mol_K": 527, "strongest_harmonic_infrared_bands_[cm⁻¹,km/mol]": [[1449, 136], [1506, 83], [1574, 352], [1645, 611], [3017, 99]], "atoms_Å": "Rh 0.000 0.000 0.000; C 3.220 -1.672 -2.330; C 2.479 -1.123 -1.146; O 1.283 -0.783 -1.380; C 3.141 -1.035 0.082; C 2.604 -0.551 1.278; C 3.471 -0.529 2.504; O 1.431 -0.110 1.450; H 2.703 -2.563 -2.693; H 4.252 -1.926 -2.097; H 3.199 -0.938 -3.137; H 4.167 -1.373 0.108; H 4.457 -0.952 2.326; H 2.975 -1.084 3.303; H 3.577 0.502 2.847; C -2.033 2.227 0.301; C -1.660 2.154 -1.182; C -1.109 0.808 -1.573; C -1.660 -0.428 -1.219; C -2.942 -0.585 -0.430; C -2.669 -0.726 1.069; C -1.445 0.034 1.506; C -1.135 1.350 1.146; H -1.957 3.260 0.645; H -3.075 1.938 0.452; H -0.885 2.896 -1.391; H -2.517 2.422 -1.814; H -0.441 0.817 -2.429; H -1.367 -1.282 -1.824; H -3.599 0.264 -0.626; H -3.479 -1.467 -0.787; H -2.498 -1.780 1.302; H -3.545 -0.423 1.656; H -0.954 -0.357 2.393; H -0.420 1.871 1.777"}}, {"species": "H2", "name": "hydrogen", "formula": "H2", "smiles": "[H][H]", "spin": "singlet"}, {"species": "RhH(cod)", "name": "(1,5-cyclooctadiene)hydridorhodium", "formula": "C8H13Rh", "spin": "singlet", "spins_tried": ["singlet", "triplet"], "starts_relaxed": {"by the learned potential": 46, "by DFT, until clearly higher": 3}, "in_PBE0-D3(BJ)": {"bonds_to_the_centre": [{"ligand": "H", "count": 1, "distances_Å": {"Rh–H": 1.595}, "bond_order": 0.71, "relaxed_force_constant_N_per_m": 213, "ligand's_intrinsic_charge_e": -0.27}, {"ligand": "cod", "count": 1, "binds": "by 4 of its 4 possible donor atoms", "distances_Å": {"Rh–C": [2.041, 2.046, 2.176, 2.211]}, "sum_of_those_bonds'_orders": 2.0, "ligand's_intrinsic_charge_e": -0.14}], "angles_degrees": {"H–Rh–cod": [134]}, "centre's_charge_e": {"intrinsic": 0.41, "Bader": 0.33}, "dipole_moment_D": 2.06, "highest_filled_level_eV": -5.74, "orbital_gap_eV": 4.31, "zero_point_energy_kJ_per_mol": 498.9, "entropy_at_298_K_J_per_mol_K": 381, "strongest_harmonic_infrared_bands_[cm⁻¹,km/mol]": [[1959, 346], [3011, 42], [3020, 39], [3070, 53], [3101, 34]], "atoms_Å": "Rh 0.000 0.000 0.000; H -0.154 -1.515 -0.474; C 1.824 0.113 2.304; C 1.391 1.584 2.217; C 0.240 1.797 1.267; C 0.396 2.139 -0.062; C 1.714 2.304 -0.773; C 2.707 1.165 -0.500; C 2.021 -0.168 -0.271; C 1.648 -0.645 1.017; H 2.864 0.045 2.652; H 1.221 -0.392 3.063; H 2.232 2.210 1.912; H 1.106 1.931 3.213; H -0.737 1.959 1.717; H -0.465 2.572 -0.571; H 1.506 2.340 -1.844; H 2.171 3.269 -0.520; H 3.337 1.403 0.361; H 3.385 1.079 -1.351; H 2.224 -0.923 -1.024; H 1.611 -1.724 1.145"}}, {"species": "Hacac", "name": "acetylacetone (enol)", "formula": "C5H8O2", "smiles": "CC(=O)/C=C(/C)O", "spin": "singlet"}], "run_times": ["search over shapes, conformers and spins, with the learned potential OrbMol-v2, 4 runs (2 to 35 atoms): 10 to 341 s each on 4 vCPUs (AMD EPYC).", "PBE0-D3(BJ) relaxations and vibrations, in the DFT code (35 atoms): 550 s on 16 vCPUs (AMD EPYC).", "single points in four functionals, with PBE0's charges and bond orders, in the DFT code, 2 runs (35 to 37 atoms): 450 to 467 s each on 16 vCPUs (AMD EPYC).", "PBE0-D3(BJ) relaxations and vibrations, in the DFT code, 2 runs (2 to 15 atoms): 3 to 47 s each on 4 vCPUs (AMD EPYC).", "single points in four functionals, with PBE0's charges and bond orders, in the DFT code, 2 runs (2 to 15 atoms): 10 to 66 s each on 4 vCPUs (AMD EPYC).", "PBE0-D3(BJ) relaxations and vibrations, in the DFT code (22 atoms): 546 s on 8 vCPUs (AMD EPYC).", "single points in four functionals, with PBE0's charges and bond orders, in the DFT code (22 atoms): 552 s on 8 vCPUs (AMD EPYC).", "PBE0 single points without and with spin–orbit coupling, in the DFT code, 2 runs (35 to 37 atoms): 34 to 40 s each on 16 vCPUs (AMD EPYC).", "CCSD(T) in a triple-zeta basis, and MP2 in a quadruple-zeta one, in the DFT code, 2 runs (35 to 37 atoms): 131 to 168 s each on one H200.", "PBE0 single points without and with spin–orbit coupling, in the DFT code, 2 runs (2 to 15 atoms): 3 to 7 s each on 4 vCPUs (AMD EPYC).", "CCSD(T) in a triple-zeta basis, and MP2 in a quadruple-zeta one, in the DFT code (2 atoms): 3 s on 4 vCPUs (AMD EPYC).", "PBE0 single points without and with spin–orbit coupling, in the DFT code (22 atoms): 22 s on 8 vCPUs (AMD EPYC).", "CCSD(T) in a triple-zeta basis, and MP2 in a quadruple-zeta one, in the DFT code (22 atoms): 533 s on 32 vCPUs (AMD EPYC).", "CCSD(T) in a triple-zeta basis, and MP2 in a quadruple-zeta one, in the DFT code (15 atoms): 54 s on 16 vCPUs (AMD EPYC).", "search for the saddle point, with the learned potential OrbMol-v2 (37 atoms): 780 s on 4 vCPUs (AMD EPYC).", "PBE0-D3(BJ) saddle search and vibrations, in the DFT code (37 atoms): 331 s on 16 vCPUs (AMD EPYC)."]}